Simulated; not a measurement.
{"formula": "Ac4NiRhBr2", "space_group": "P2/m", "property": "electric field gradients and quadrupole couplings", "method": {"name": "r²SCAN+rVV10", "program": "our DFT code", "known_error": "In our tests on 74 crystals, 83 quadrupole couplings of various elements lay typically 10% from the measured ones, and within 25% four times in five, though small ones can be far off."}, "notes": ["The gradients are for atoms at rest. Vzz is the tensor's principal value of largest size. A coupling is the size of eQVzz/h, for the isotope's tabulated quadrupole moment Q (Stone, IAEA, INDC(NDS)-0833, 2021). A site's number counts its element's sites in the structure's order.", "The gradient at Ni is less sure than the known error says. In our repeats of gradients over 0.3 × 10²¹ V/m² that passed our other checks, our DFT code's and VASP's sizes differed by over a quarter at 17 of 48 sites of Ni and 12 of 44 of Ir, against 4% of all others.", "We haven't compared a gradient at Ac1 and Ac2 with measurement, so the known error doesn't cover it.", "The values leave out spin–orbit coupling."], "caution": "Some of these results are doubtful; see the notes after them.", "structure": {"cell": {"a": 7.436, "b": 4.291, "c": 8.53, "beta": 106.97}, "sites": [["Ac", "2m", 0.266, 0, 0.8045], ["Ac", "2n", 0.2301, 0.5, 0.1943], ["Ni", "1a", 0, 0, 0], ["Rh", "1e", 0.5, 0.5, 0], ["Br", "1f", 0, 0.5, 0.5], ["Br", "1g", 0.5, 0, 0.5]], "relaxed_in": "r²SCAN+rVV10", "starting_structure": "a calculated one from the Alexandria database"}, "values": {"sites": {"Ac1": {"Vzz_1e21_V_per_m2": -2.04, "asymmetry": 0.5}, "Ac2": {"Vzz_1e21_V_per_m2": -2.36, "asymmetry": 0.95}, "Ni": {"Vzz_1e21_V_per_m2": -1.65, "asymmetry": 0.33, "isotope": "61Ni", "quadrupole_coupling_size_MHz": 6.47, "highest_NQR_line_MHz": 3.29}, "Rh": {"Vzz_1e21_V_per_m2": -4.36, "asymmetry": 0.09}, "Br1": {"Vzz_1e21_V_per_m2": 1.99, "asymmetry": 0.26, "Vzz_axis": "at 46° to its shortest bond (to Ac)", "isotope": "79Br", "quadrupole_coupling_size_MHz": 14.9, "highest_NQR_line_MHz": 7.51}, "Br2": {"Vzz_1e21_V_per_m2": 1.87, "asymmetry": 0.27, "Vzz_axis": "at 43° to its shortest bond (to Ac)", "isotope": "79Br", "quadrupole_coupling_size_MHz": 14.0, "highest_NQR_line_MHz": 7.07}}}, "ground_state": {"method": "r²SCAN+rVV10", "program": "our DFT code", "energy_above_hull_meV_per_atom": 0, "magnetic_order": "none"}, "notes_on_the_results": {"notes": ["By Löwdin's projections, Br1's p orbital along the axis of Vzz holds 1.73 electrons, and the two across it 1.79 each on average; Br2's p orbital along the axis of Vzz holds 1.74 electrons, and the two across it 1.79 each on average. These counts move charge from anions to cations, so they compare only between sites with like neighbours, and to about 0.03 electron. In our tests an imbalance of under 0.2 electron followed the gradient poorly.", "At Ac1, Ac2, Ni and Rh, a coarser mesh of k-points may change the gradient by up to a quarter, or by 0.04 × 10²¹ V/m² where it is small.", "Where the asymmetry is near 1, Vzz's sign and axis say little."]}, "run_times": {"this_property": ["Our DFT code, r²SCAN+rVV10 single point with electric field gradients, 2 runs (8 atoms): 53 s (756 k-points) and 1.9 min (1,560 k-points) on 16 vCPUs (Intel Xeon).", "Our DFT code, r²SCAN+rVV10 single point (8 atoms, 336 k-points): 60 s on 16 vCPUs (Intel Xeon).", "Together these used 61 vCPU-minutes."]}}